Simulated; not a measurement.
{"formula": "CaAg2SnSe4", "space_group": "I222", "property": "orbital make-up of the electronic states", "method": {"name": "r²SCAN+rVV10, with Löwdin's projections of the states", "program": "our DFT code", "known_error": "In our tests on 61 crystals, our DFT code and VASP agreed within 0.05 eV on a centre and 1 point on a share nine times in ten, but another choice of orbitals often changes a share by 10 to 60% of itself, and typically moves a centre by 0.1 eV, or by 0.3 for an early metal's d and 0.7 for a metal's p."}, "notes": ["Our DFT code projects the states on free atoms' orbitals, made orthogonal by Löwdin's method, and our own script averages over energy, so counts and shares are approximate.", "A shell's centre is the mean energy of the middle 80% of its filled states, over all its element's atoms, and its marks are the means around their 10% and 90% points. Its count includes its share of the bonds, so a formally empty shell has one too.", "Energies are from the valence-band top, and states are counted down to −12 eV, or −17 for Sn 5s, Sn 5p and Se 4p. A shell may have gaps between its marks, so its centre is a mean and needn't be a level. Weight in a distant band can pull a mark far out, and the centre too.", "The shares of the highest filled and the lowest empty state are means over any states that are degenerate with them. Those within 0.3 eV can differ, since a flatter band nearby can outweigh that state.", "The empty d shell of Ca is projected on for the shares, and not for the counts.", "The d shell of Ca is wide enough to take in part of the neighbours' states, so its weight in the filled states can be too high.", "These states are calculated without spin–orbit coupling, which would split Se 4p and Sn 5p.", "The remaining notes are on the crystal's structure and ground state.", "r²SCAN+rVV10 puts Cu's and Ag's filled d levels too high, so such a compound's gap is typically 0.6 to 1.1 eV too narrow, and can close."], "caution": "Some of these results are doubtful; see the notes after them.", "values": {"filled_shells": {"Ag 4d": {"electrons_per_atom": 9.8, "centre_eV": -4.39, "lower_mark_eV": -5.4, "upper_mark_eV": -2.9}, "Sn 5s": {"electrons_per_atom": 1.3, "centre_eV": -9.34, "lower_mark_eV": -14.6, "upper_mark_eV": -6.7}, "Sn 5p": {"electrons_per_atom": 2.1, "centre_eV": null, "lower_mark_eV": null, "upper_mark_eV": -3.0}, "Se 4p": {"electrons_per_atom": 4.8, "centre_eV": -3.58, "lower_mark_eV": -6.0, "upper_mark_eV": -1.8}}, "shares_within_0.3_eV_of_the_valence_band_top_percent": {"Se 4p": 65, "Ag 4d": 25, "Sn 5p": 1, "the rest": 8}, "shares_within_0.3_eV_of_the_conduction_band_bottom_percent": {"Se 4p": 36, "Sn 5s": 15, "Ag 4d": 5, "Ca 3d": 3, "the rest": 41}, "shares_of_the_highest_filled_state_percent": {"Se 4p": 68, "Ag 4d": 26, "the rest": 6}, "shares_of_the_lowest_empty_state_percent": {"Se 4p": 31, "Sn 5s": 13, "Ag 4d": 6, "Ca 3d": 4, "the rest": 47}}, "structure": {"cell": {"a": 7.154, "b": 7.429, "c": 7.817}, "sites": [["Ag", "4g", 0, 0.3013, 0], ["Ca", "2b", 0.5, 0, 0], ["Sn", "2c", 0, 0, 0.5], ["Se", "8k", 0.2029, 0.2037, 0.683]], "relaxed_in": "r²SCAN+rVV10", "starting_structure": "a calculated one from the Open Quantum Materials Database"}, "ground_state": {"method": "r²SCAN+rVV10", "program": "our DFT code", "energy_above_hull_meV_per_atom": 69, "magnetic_order": "none"}, "notes_on_the_results": {"notes": ["Part of Sn 5p lies far down, among the s bands, which pull its lower mark down to −13.9 eV, and can pull its centre too, which comes out at −6.54 eV, so neither is given as a value.", "The rest of the states lies in shells that aren't named, such as most elements' outer s, or in no orbital, as between the atoms. At the conduction-band bottom it is so large that the named shells are a poor description. Most metals' empty p shells aren't projected on, so their neighbours' counts and shares take in part of that weight."]}, "run_times": {"this_property": ["Our DFT code, r²SCAN+rVV10 single point with density of states, 2 runs (8 atoms, 6×6×6 k-mesh, 11×11×11 k-mesh for the density of states): 40 to 41 s each on 16 vCPUs (AMD EPYC).", "Of these, the runs added for the analysis of the shells (methods run: r²SCAN+rVV10) used 11 vCPU-minutes.", "Of these, the runs added for the analysis of the band edges (methods run: r²SCAN+rVV10) used 11 vCPU-minutes.", "A calculation may also rest on runs that weren't added for it."]}}